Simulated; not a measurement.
{"series": "exchange with a surface group, as the crystal changes (reaction: NH₃(g) + C₂H₅* → NH₂* + C₂H₆(g); face: (11-20); cover of the other sites: none; other atom's group: H)", "what_changes": "the crystal", "about": "These values are gathered from the members' own records, and the series may have further members that aren't given here. A pair of members is compared in the methods that have both. The methods disagree on it if two put it in opposite orders, each by more than any stated margin, and it's otherwise too close to tell if one is within that margin. Signs are counted likewise. A percentage is null where the mean size is within the margin. Agreement between methods doesn't show that they're right.", "quantities": [{"quantity": "the barrier from the lowest earlier minimum on the surface to the saddle, in eV", "methods_and_checks": ["Plane-wave PAW DFT on slabs in the DFT code, with no zero-point terms. A learned potential proposed the structures, r²SCAN+rVV10 converged them, and any other method is a single point on those. This sort of step hasn't been checked against measurements. Where 17 of our saddles' energies from the gas were set against experiments, mostly for small molecules on silicon and metals, r²SCAN+rVV10 was off by 0.38 eV on average (70% of their mean size), and too low in 16. On the same structures the error was 0.30 eV (55%) in rev-vdW-DF2, 0.28 eV (51%) in RPBE. RPBE has no dispersion term, so can put a state that dispersion binds, as it does a large adsorbed molecule, far too high. The methods' agreement is therefore also counted without it."], "members": [{"member": "GaN, at a surface Ga atom", "note": "Its own record lists a doubt. It counts from the gas bound at another site. Its largest rise ends at a product far above its lowest. In its lowest product the fragment is on a neighbouring Ga atom, and the group's own site is bare, so the reaction energy includes any difference between those sites.", "r²SCAN+rVV10": 1.96, "HSE06-D3(BJ)": 2.04, "rev-vdW-DF2": 1.91, "RPBE": 1.95, "ωB97M-V": 2.18}, {"member": "InN, at a surface In atom", "note": "Its own record lists a doubt. It counts from the gas bound at another site. Its largest rise ends at a product far above its lowest. In its lowest product the fragment is on a neighbouring In atom, and the group's own site is bare, so the reaction energy includes any difference between those sites.", "r²SCAN+rVV10": 1.76, "HSE06-D3(BJ)": 1.85, "rev-vdW-DF2": 1.71, "RPBE": 1.72}], "agreement": {"margin": 0.03, "all methods but RPBE": {"on_each_member's_sign": {"agree": 2, "disagree": 0}, "on_each_pair's_order": {"agree": 1, "disagree": 0}}, "all methods": {"on_each_member's_sign": {"agree": 2, "disagree": 0}, "on_each_pair's_order": {"agree": 1, "disagree": 0}}, "HSE06-D3(BJ) against r²SCAN+rVV10": {"on_each_member's_sign": {"agree": 2, "disagree": 0}, "on_each_pair's_order": {"agree": 1, "disagree": 0}, "mean_difference": 0.085, "mean_absolute_difference_as_percent_of_the_mean_size": 4.6, "mean_absolute_difference_in_changes_between_members_as_percent_of_their_mean_size": 5.0}, "rev-vdW-DF2 against r²SCAN+rVV10": {"on_each_member's_sign": {"agree": 2, "disagree": 0}, "on_each_pair's_order": {"agree": 1, "disagree": 0}, "mean_difference": -0.05, "mean_absolute_difference_as_percent_of_the_mean_size": 2.7, "mean_absolute_difference_in_changes_between_members_as_percent_of_their_mean_size": 0.0}, "RPBE against r²SCAN+rVV10": {"on_each_member's_sign": {"agree": 2, "disagree": 0}, "on_each_pair's_order": {"agree": 1, "disagree": 0}, "mean_difference": -0.025, "mean_absolute_difference_as_percent_of_the_mean_size": 1.3, "mean_absolute_difference_in_changes_between_members_as_percent_of_their_mean_size": 15.0}}}, {"quantity": "the largest rise on the whole way from the reactants to the products, any desorption included, in eV", "methods_and_checks": ["Plane-wave PAW DFT on slabs in the DFT code, with no zero-point terms. A learned potential proposed the structures, r²SCAN+rVV10 converged them, and any other method is a single point on those. This sort of step hasn't been checked against measurements. Where 17 of our saddles' energies from the gas were set against experiments, mostly for small molecules on silicon and metals, r²SCAN+rVV10 was off by 0.38 eV on average (70% of their mean size), and too low in 16. On the same structures the error was 0.30 eV (55%) in rev-vdW-DF2, 0.28 eV (51%) in RPBE. RPBE has no dispersion term, so can put a state that dispersion binds, as it does a large adsorbed molecule, far too high. The methods' agreement is therefore also counted without it."], "members": [{"member": "GaN, at a surface Ga atom", "note": "Its own record lists a doubt. It counts from the gas bound at another site. Its largest rise ends at a product far above its lowest. In its lowest product the fragment is on a neighbouring Ga atom, and the group's own site is bare, so the reaction energy includes any difference between those sites.", "r²SCAN+rVV10": 2.15, "HSE06-D3(BJ)": 2.25, "rev-vdW-DF2": 1.97, "RPBE": 1.95, "ωB97M-V": 2.2}, {"member": "InN, at a surface In atom", "note": "Its own record lists a doubt. It counts from the gas bound at another site. Its largest rise ends at a product far above its lowest. In its lowest product the fragment is on a neighbouring In atom, and the group's own site is bare, so the reaction energy includes any difference between those sites.", "r²SCAN+rVV10": 1.78, "HSE06-D3(BJ)": 1.9, "rev-vdW-DF2": 1.71, "RPBE": 1.72}], "agreement": {"margin": 0.03, "all methods but RPBE": {"on_each_member's_sign": {"agree": 2, "disagree": 0}, "on_each_pair's_order": {"agree": 1, "disagree": 0}}, "all methods": {"on_each_member's_sign": {"agree": 2, "disagree": 0}, "on_each_pair's_order": {"agree": 1, "disagree": 0}}, "HSE06-D3(BJ) against r²SCAN+rVV10": {"on_each_member's_sign": {"agree": 2, "disagree": 0}, "on_each_pair's_order": {"agree": 1, "disagree": 0}, "mean_difference": 0.11, "mean_absolute_difference_as_percent_of_the_mean_size": 5.6, "mean_absolute_difference_in_changes_between_members_as_percent_of_their_mean_size": 5.4}, "rev-vdW-DF2 against r²SCAN+rVV10": {"on_each_member's_sign": {"agree": 2, "disagree": 0}, "on_each_pair's_order": {"agree": 1, "disagree": 0}, "mean_difference": -0.125, "mean_absolute_difference_as_percent_of_the_mean_size": 6.4, "mean_absolute_difference_in_changes_between_members_as_percent_of_their_mean_size": 29.7}, "RPBE against r²SCAN+rVV10": {"on_each_member's_sign": {"agree": 2, "disagree": 0}, "on_each_pair's_order": {"agree": 1, "disagree": 0}, "mean_difference": -0.13, "mean_absolute_difference_as_percent_of_the_mean_size": 6.6, "mean_absolute_difference_in_changes_between_members_as_percent_of_their_mean_size": 37.8}}}, {"quantity": "the saddle's energy from the gas, in eV", "methods_and_checks": ["Plane-wave PAW DFT on slabs in the DFT code, with no zero-point terms. A learned potential proposed the structures, r²SCAN+rVV10 converged them, and any other method is a single point on those. This sort of step hasn't been checked against measurements. Where 17 of our saddles' energies from the gas were set against experiments, mostly for small molecules on silicon and metals, r²SCAN+rVV10 was off by 0.38 eV on average (70% of their mean size), and too low in 16. On the same structures the error was 0.30 eV (55%) in rev-vdW-DF2, 0.28 eV (51%) in RPBE. RPBE has no dispersion term, so can put a state that dispersion binds, as it does a large adsorbed molecule, far too high. The methods' agreement is therefore also counted without it."], "members": [{"member": "GaN, at a surface Ga atom", "note": "Its own record lists a doubt. Its largest rise ends at a product far above its lowest. In its lowest product the fragment is on a neighbouring Ga atom, and the group's own site is bare, so the reaction energy includes any difference between those sites.", "r²SCAN+rVV10": 0.04, "HSE06-D3(BJ)": 0.13, "rev-vdW-DF2": 0.16, "RPBE": 0.73, "ωB97M-V": 0.3}, {"member": "InN, at a surface In atom", "note": "Its own record lists a doubt. Its largest rise ends at a product far above its lowest. In its lowest product the fragment is on a neighbouring In atom, and the group's own site is bare, so the reaction energy includes any difference between those sites.", "r²SCAN+rVV10": 0.09, "HSE06-D3(BJ)": 0.2, "rev-vdW-DF2": 0.21, "RPBE": 0.74}], "agreement": {"margin": 0.03, "all methods but RPBE": {"on_each_member's_sign": {"agree": 2, "disagree": 0}, "on_each_pair's_order": {"agree": 1, "disagree": 0}}, "all methods": {"on_each_member's_sign": {"agree": 2, "disagree": 0}, "on_each_pair's_order": {"agree": 0, "disagree": 0, "too_close_to_tell": 1}}, "HSE06-D3(BJ) against r²SCAN+rVV10": {"on_each_member's_sign": {"agree": 2, "disagree": 0}, "on_each_pair's_order": {"agree": 1, "disagree": 0}, "mean_difference": 0.1, "mean_absolute_difference_as_percent_of_the_mean_size": 153.8, "mean_absolute_difference_in_changes_between_members_as_percent_of_their_mean_size": 40.0}, "rev-vdW-DF2 against r²SCAN+rVV10": {"on_each_member's_sign": {"agree": 2, "disagree": 0}, "on_each_pair's_order": {"agree": 1, "disagree": 0}, "mean_difference": 0.12, "mean_absolute_difference_as_percent_of_the_mean_size": 184.6, "mean_absolute_difference_in_changes_between_members_as_percent_of_their_mean_size": 0.0}, "RPBE against r²SCAN+rVV10": {"on_each_member's_sign": {"agree": 2, "disagree": 0}, "on_each_pair's_order": {"agree": 0, "disagree": 0, "too_close_to_tell": 1}, "mean_difference": 0.67, "mean_absolute_difference_as_percent_of_the_mean_size": 1030.8, "mean_absolute_difference_in_changes_between_members_as_percent_of_their_mean_size": 80.0}}}, {"quantity": "the adsorption energy, in eV", "methods_and_checks": ["Plane-wave PAW DFT on slabs in the DFT code, with no zero-point terms. A learned potential proposed the structures, r²SCAN+rVV10 converged them, and any other method is a single point on those. This sort of step hasn't been checked against measurements. Where 17 of our saddles' energies from the gas were set against experiments, mostly for small molecules on silicon and metals, r²SCAN+rVV10 was off by 0.38 eV on average (70% of their mean size), and too low in 16. On the same structures the error was 0.30 eV (55%) in rev-vdW-DF2, 0.28 eV (51%) in RPBE. RPBE has no dispersion term, so can put a state that dispersion binds, as it does a large adsorbed molecule, far too high. The methods' agreement is therefore also counted without it."], "members": [{"member": "GaN, at a surface Ga atom", "note": "Its own record lists a doubt. Its largest rise ends at a product far above its lowest. In its lowest product the fragment is on a neighbouring Ga atom, and the group's own site is bare, so the reaction energy includes any difference between those sites.", "r²SCAN+rVV10": -1.92, "HSE06-D3(BJ)": -1.91, "rev-vdW-DF2": -1.75, "RPBE": -1.22, "ωB97M-V": -1.89}, {"member": "InN, at a surface In atom", "note": "Its own record lists a doubt. Its largest rise ends at a product far above its lowest. In its lowest product the fragment is on a neighbouring In atom, and the group's own site is bare, so the reaction energy includes any difference between those sites.", "r²SCAN+rVV10": -1.67, "HSE06-D3(BJ)": -1.65, "rev-vdW-DF2": -1.49, "RPBE": -0.98}], "agreement": {"margin": 0.03, "all methods but RPBE": {"on_each_member's_sign": {"agree": 2, "disagree": 0}, "on_each_pair's_order": {"agree": 1, "disagree": 0}}, "all methods": {"on_each_member's_sign": {"agree": 2, "disagree": 0}, "on_each_pair's_order": {"agree": 1, "disagree": 0}}, "HSE06-D3(BJ) against r²SCAN+rVV10": {"on_each_member's_sign": {"agree": 2, "disagree": 0}, "on_each_pair's_order": {"agree": 1, "disagree": 0}, "mean_difference": 0.015, "mean_absolute_difference_as_percent_of_the_mean_size": 0.8, "mean_absolute_difference_in_changes_between_members_as_percent_of_their_mean_size": 4.0}, "rev-vdW-DF2 against r²SCAN+rVV10": {"on_each_member's_sign": {"agree": 2, "disagree": 0}, "on_each_pair's_order": {"agree": 1, "disagree": 0}, "mean_difference": 0.175, "mean_absolute_difference_as_percent_of_the_mean_size": 9.7, "mean_absolute_difference_in_changes_between_members_as_percent_of_their_mean_size": 4.0}, "RPBE against r²SCAN+rVV10": {"on_each_member's_sign": {"agree": 2, "disagree": 0}, "on_each_pair's_order": {"agree": 1, "disagree": 0}, "mean_difference": 0.695, "mean_absolute_difference_as_percent_of_the_mean_size": 38.7, "mean_absolute_difference_in_changes_between_members_as_percent_of_their_mean_size": 4.0}}}, {"quantity": "the reaction energy, in eV", "methods_and_checks": ["Plane-wave PAW DFT on slabs in the DFT code, with no zero-point terms. A learned potential proposed the structures, r²SCAN+rVV10 converged them, and any other method is a single point on those. This sort of step hasn't been checked against measurements. Where 17 of our saddles' energies from the gas were set against experiments, mostly for small molecules on silicon and metals, r²SCAN+rVV10 was off by 0.38 eV on average (70% of their mean size), and too low in 16. On the same structures the error was 0.30 eV (55%) in rev-vdW-DF2, 0.28 eV (51%) in RPBE. RPBE has no dispersion term, so can put a state that dispersion binds, as it does a large adsorbed molecule, far too high. The methods' agreement is therefore also counted without it."], "members": [{"member": "GaN, at a surface Ga atom", "note": "Its own record lists a doubt. Its largest rise ends at a product far above its lowest. In its lowest product the fragment is on a neighbouring Ga atom, and the group's own site is bare, so the reaction energy includes any difference between those sites.", "r²SCAN+rVV10": -0.6, "HSE06-D3(BJ)": -0.54, "rev-vdW-DF2": -0.55, "RPBE": -0.69, "ωB97M-V": -0.55}, {"member": "InN, at a surface In atom", "note": "Its own record lists a doubt. Its largest rise ends at a product far above its lowest. In its lowest product the fragment is on a neighbouring In atom, and the group's own site is bare, so the reaction energy includes any difference between those sites.", "r²SCAN+rVV10": -0.44, "HSE06-D3(BJ)": -0.32, "rev-vdW-DF2": -0.42, "RPBE": -0.45}], "agreement": {"margin": 0.03, "all methods but RPBE": {"on_each_member's_sign": {"agree": 2, "disagree": 0}, "on_each_pair's_order": {"agree": 1, "disagree": 0}}, "all methods": {"on_each_member's_sign": {"agree": 2, "disagree": 0}, "on_each_pair's_order": {"agree": 1, "disagree": 0}}, "HSE06-D3(BJ) against r²SCAN+rVV10": {"on_each_member's_sign": {"agree": 2, "disagree": 0}, "on_each_pair's_order": {"agree": 1, "disagree": 0}, "mean_difference": 0.09, "mean_absolute_difference_as_percent_of_the_mean_size": 17.3, "mean_absolute_difference_in_changes_between_members_as_percent_of_their_mean_size": 37.5}, "rev-vdW-DF2 against r²SCAN+rVV10": {"on_each_member's_sign": {"agree": 2, "disagree": 0}, "on_each_pair's_order": {"agree": 1, "disagree": 0}, "mean_difference": 0.035, "mean_absolute_difference_as_percent_of_the_mean_size": 6.7, "mean_absolute_difference_in_changes_between_members_as_percent_of_their_mean_size": 18.7}, "RPBE against r²SCAN+rVV10": {"on_each_member's_sign": {"agree": 2, "disagree": 0}, "on_each_pair's_order": {"agree": 1, "disagree": 0}, "mean_difference": -0.05, "mean_absolute_difference_as_percent_of_the_mean_size": 9.6, "mean_absolute_difference_in_changes_between_members_as_percent_of_their_mean_size": 50.0}}}]}